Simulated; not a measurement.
{"material": "amorphous Al₇₃Hf₂₇ oxynitride with 17% N", "nominal_atomic_percent": {"Al": 29.12, "Hf": 10.77, "N": 10.22, "O": 49.89}, "how_its_cells_were_made": "The learned potential PET-MAD-S 1.6 cooled 6 melts of about 98 atoms (starting temperature 3900 to 4400 K) at 86 to 97 K/ps, with its pressure corrected to DFT's, to 45% of their starting temperature, and then to 300 K in a few ps. VASP, in r²SCAN+rVV10 without spin, then relaxed each glass's atoms and volume at 0 K. Springs kept the hot anions from pairing. So fast a quench leaves more disorder than a real glass has, and the composition may really crystallise or unmix.", "cell": "Number 2 of 6. One cell's values scatter about the glass's.", "atoms_in_the_cell": {"Al": 30, "Hf": 10, "N": 10, "O": 50}, "structure": {"method": "A learned potential's quench, last relaxed in r²SCAN+rVV10 by our DFT code.", "cubic_cell_side_angstrom": 10.538, "positions_angstrom": {"Al": [[8.02, 0.93, 9.17], [7.63, 0.97, 5.95], [9.67, 0.95, 4.09], [10.4, 4.69, 10.33], [8.77, 3.84, 3.36], [0.01, 9.99, 8.36], [0.24, 9.93, 1.19], [4.66, 1.95, 2.84], [1.44, 4.77, 2.43], [2.14, 7.62, 1.64], [4.58, 1.17, 5.38], [2.22, 6.8, 4.19], [5.21, 2.51, 8.87], [0.28, 2.55, 8.55], [0.03, 7.89, 10.02], [6.69, 9.91, 3.66], [7.98, 9.9, 0.73], [4.43, 3.9, 0.81], [7.88, 3.78, 8.73], [3.1, 7.49, 9.21], [6.89, 6.08, 4.63], [4.27, 8.96, 5.08], [8.3, 7.68, 1.95], [1.73, 8.09, 6.52], [4.32, 5.16, 7.11], [6.67, 4.85, 1.69], [6.47, 3.75, 6.07], [9.69, 2.23, 1.3], [9.56, 3.48, 6.0], [1.26, 5.3, 7.73]], "Hf": [[4.42, 4.56, 3.87], [5.84, 9.66, 8.16], [5.4, 7.75, 2.11], [5.94, 6.56, 9.7], [2.09, 2.5, 0.5], [8.64, 6.8, 7.9], [1.96, 0.39, 3.12], [9.8, 6.35, 4.92], [2.88, 0.37, 8.07], [2.03, 3.18, 5.32]], "N": [[3.91, 2.69, 4.45], [0.79, 7.55, 5.09], [0.38, 3.72, 1.29], [7.0, 9.14, 2.06], [5.44, 3.5, 2.27], [3.16, 1.52, 1.89], [5.4, 5.31, 5.6], [2.43, 4.91, 4.07], [9.43, 8.63, 0.86], [10.17, 4.37, 4.48]], "O": [[1.17, 4.24, 9.17], [7.43, 4.29, 4.49], [8.0, 6.71, 5.98], [10.16, 5.69, 7.01], [2.87, 4.44, 1.33], [5.05, 10.06, 6.26], [9.42, 3.39, 9.49], [1.7, 1.6, 9.12], [7.01, 10.08, 9.81], [7.02, 6.78, 0.99], [8.63, 1.01, 0.43], [3.45, 7.41, 2.86], [4.53, 7.63, 0.25], [9.73, 1.02, 8.45], [5.34, 3.78, 7.66], [6.19, 1.99, 5.87], [5.67, 8.46, 4.14], [9.01, 2.13, 2.93], [9.12, 1.82, 5.58], [6.95, 2.39, 9.24], [5.73, 4.82, 0.12], [1.07, 6.51, 2.51], [9.66, 8.45, 8.35], [1.83, 9.31, 1.82], [1.8, 7.03, 7.96], [0.5, 3.12, 6.9], [0.73, 9.61, 9.91], [4.27, 6.23, 8.56], [10.43, 10.3, 3.03], [6.75, 7.83, 8.32], [9.88, 6.27, 9.76], [8.36, 6.83, 3.5], [3.24, 10.23, 4.46], [0.6, 1.17, 1.08], [1.36, 9.75, 7.2], [3.77, 9.02, 8.53], [3.13, 1.56, 6.55], [5.53, 0.68, 3.69], [7.45, 0.23, 7.51], [2.65, 4.64, 6.82], [8.05, 10.41, 4.61], [8.07, 3.73, 6.99], [8.31, 4.38, 1.75], [4.78, 0.84, 8.63], [1.82, 7.3, 10.48], [3.96, 2.9, 10.03], [3.27, 7.66, 5.65], [0.96, 1.7, 4.35], [5.89, 5.97, 3.01], [7.51, 5.46, 8.92]]}}, "density": {"method": "The volume that VASP's r²SCAN+rVV10 gave after the learned potential's quench.", "known_error": "It was 4% from the measured density (root mean square) in 45 oxide glasses and dense films.", "g_per_cm3": 5.02}, "thermal_conductivity": {"method": "Calculated by the harmonic theory of Allen and Feldman, in r²SCAN+rVV10 without spin, by our plane-wave PAW DFT code. That relaxed the cell's atoms again at its volume, to 0.003 eV/Å, and found its force constants by perturbation theory, at 500 eV and Γ. They were interpolated to 4×4×4 wavevectors, with the long-ranged forces of the Born charges. A mode's diffusivity sums its couplings to the others by the heat flux, and we gave that sum's delta function a Gaussian's standard deviation of 1.4 meV, which is four spacings of the lower half of the modes. The modes have Bose–Einstein statistics, and the structure is frozen at every temperature. Anharmonicity, the long free paths of sound waves, any electrons' heat and a film's interfaces are left out.", "known_error": "It usually reads low, and it failed its check on films. For about 55 bulk oxide glasses at room temperature, it gave a median 0.8 of the measured value, and 0.65 to 1.1 for eight in ten. About a quarter of those were measured as diffusivities, which we multiplied by our own heat capacities. For 19 oxide and nitride films the median was 0.8 too, but that range was 0.5 to 1.6, and it predicted the changes between one laboratory's films no better than assuming none. In–Zn and In–Ga–Zn oxides read 0.45 to 0.75, and no oxide of Hf or Zr could be checked. Other temperatures are nearly unchecked, and the cold values can be much lower still, as Si₃N₄'s was at 100 K.", "at_300_k_w_per_m_k": 0.994, "along_x_y_and_z_at_300_k_w_per_m_k": [0.944, 0.983, 1.06], "by_temperature_w_per_m_k": {"100 K": 0.385, "150 K": 0.599, "200 K": 0.769, "250 K": 0.898, "300 K": 0.994, "400 K": 1.12, "500 K": 1.19, "600 K": 1.24}}, "dielectric_response": {"method": "Perturbation theory in r²SCAN+rVV10 by our DFT code, on a shifted 2×2×2 mesh, with the ions' part from the harmonic modes at Γ. One soft mode can dominate that part in a cell.", "known_error": "These weren't themselves checked against measurements. In 356 oxide cells both constants were a median 2% above those of a method in VASP, whose static constant erred by about 25% against measured oxides. That one was 1.6 to 1.8 times too high for five of nine films with much La or Zr, and only 0.4 to 0.6 of the four highest measured constants, those of Nb₂O₅, SrTa₂O₆, LaLuO₃ and a bismuth borate.", "electronic_dielectric_constant": 3.46, "static_dielectric_constant": 10.2, "mean_born_charges_e": {"Al": 2.8, "Hf": 4.34, "N": -2.34, "O": -2.08}}, "run_times": ["r²SCAN+rVV10 relaxation, perturbation theory with a field and Allen–Feldman sums in our DFT code (100 atoms): 430 s on 16 vCPUs (AMD EPYC)."]}